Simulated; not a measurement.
{"series": "RuO(acac)* (acac is acetylacetonate, C5H7O2), on the clean faces of conductors", "what_changes": "the face", "about": "These values are gathered from the members' own records, and the series may have further members that aren't given here. A pair of members is compared in the methods that have both. The methods disagree on it if two put it in opposite orders, each by more than any stated margin, and it's otherwise too close to tell if one is within that margin. Signs are counted likewise. A percentage is null where the mean size is within the margin. Agreement between methods doesn't show that they're right.", "quantities": [{"quantity": "the energy of Ru(solid) + 5 CH4(g) + 3 H2O(g) → RuO(acac)* + 9.5 H2(g), in eV", "methods_and_checks": ["Plane-wave PAW DFT. rev-vdW-DF2 made the structures and vibrations, from starts that learned potentials proposed, and r²SCAN+rVV10, optB88-vdW and RPBE are single points on those structures. optB88-vdW is close kin to rev-vdW-DF2, so their agreement shows little, and RPBE has no dispersion, so it binds large fragments too weakly. A star marks what is adsorbed. Each fragment is alone in its cell on a clean face, where a film that grows is crowded and rough. Energies are electronic, with no zero-point energy unless they say so. Against 9 binding energies of H, O and small molecules on Ru, Rh and Ir, derived from measurements, the mean absolute error was 0.33 eV (29% of the mean size) in rev-vdW-DF2, 0.49 (43%) in r²SCAN+rVV10, 0.33 (29%) in optB88-vdW and 0.29 (25%) in RPBE. In rev-vdW-DF2, all of them were too strong. RPBE's error is mostly that of NH₃ and two alkanes, which it binds too weakly or not at all. In rev-vdW-DF2, 7 differences between them of over 0.2 eV (0.61 on average) were 25% off, and 100% had the right sign. So rev-vdW-DF2 missed our pass mark (0.2 eV and 25%, with differences under 50% off and 85% right in sign). Trends between faces are barely tested. No measured case had a halogen, a precursor or a large ligand, or was on Mo or a compound. In all 26 whole reactions that were checked against tabulated enthalpies (of metal halides, carbonyls and RuO₄), all four methods put the way from the gaseous precursor to the film too far uphill, by a mean 1.6 to 1.9 eV a molecule (47% to 57% of the mean size). Their spread doesn't show this error, and how it's shared among the steps is unknown."], "members": [{"member": "Ru(0001)", "rev-vdW-DF2": 4.71, "r²SCAN+rVV10": 5.06, "optB88-vdW": 4.46, "RPBE": 7.55}, {"member": "Ru(10-11)", "rev-vdW-DF2": 3.55, "r²SCAN+rVV10": 3.85, "optB88-vdW": 3.38, "RPBE": 6.56}, {"member": "Ru(10-15)", "rev-vdW-DF2": 2.76, "r²SCAN+rVV10": 3.04, "optB88-vdW": 2.55, "RPBE": 5.48}], "agreement": {"margin": 0.05, "all methods but RPBE": {"on_each_member's_sign": {"agree": 3, "disagree": 0}, "on_each_pair's_order": {"agree": 3, "disagree": 0}}, "all methods": {"on_each_member's_sign": {"agree": 3, "disagree": 0}, "on_each_pair's_order": {"agree": 3, "disagree": 0}}, "r²SCAN+rVV10 against rev-vdW-DF2": {"on_each_member's_sign": {"agree": 3, "disagree": 0}, "on_each_pair's_order": {"agree": 3, "disagree": 0}, "mean_difference": 0.31, "mean_absolute_difference_as_percent_of_the_mean_size": 8.4, "mean_absolute_difference_in_changes_between_members_as_percent_of_their_mean_size": 3.6}, "optB88-vdW against rev-vdW-DF2": {"on_each_member's_sign": {"agree": 3, "disagree": 0}, "on_each_pair's_order": {"agree": 3, "disagree": 0}, "mean_difference": -0.21, "mean_absolute_difference_as_percent_of_the_mean_size": 5.7, "mean_absolute_difference_in_changes_between_members_as_percent_of_their_mean_size": 4.1}, "RPBE against rev-vdW-DF2": {"on_each_member's_sign": {"agree": 3, "disagree": 0}, "on_each_pair's_order": {"agree": 3, "disagree": 0}, "mean_difference": 2.86, "mean_absolute_difference_as_percent_of_the_mean_size": 77.8, "mean_absolute_difference_in_changes_between_members_as_percent_of_their_mean_size": 14.9}}}]}